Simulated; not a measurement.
{"reaction": "Si(iBu)F3 → SiF3 + iBu", "what": "Loss of iBu from trifluoro(isobutyl)silane as a radical, in the gas", "ligands": {"iBu": "isobutyl"}, "about": "Each species is calculated as one uncharged molecule in vacuum, in its lowest form found, whatever its form in a real solid, liquid or vapour. Molecules are chosen to fill series, and some have never been made.", "series": ["Loss of X from SiF3X as a radical, in the gas", "Loss of iBu from Si(iBu)Z3 as a radical, in the gas"], "method": {"program": "The DFT code, in Gaussian basis sets, with all electrons and scalar relativity (X2C).", "structures": "Shapes, conformers and spins were searched with the learned potential OrbMol-v2. The lowest few of each spin were then relaxed in PBE0-D3(BJ), which also gave the harmonic vibrations. That used x2c-TZVPPall on C and H, and the energies' basis on other atoms.", "energies": "Single points on those structures, each with a search for lower electronic states, in x2c-TZVPPall (quadruple zeta from K on) with added diffuse functions, and with no counterpoise correction. Open shells are unrestricted, and so is a singlet where that lowers it. Each species has the spin that is lowest in ωB97M-V, which is the main method. ωB97M(2) is a double hybrid.", "CCSD(T)": "On restricted Hartree–Fock orbitals, in x2c-TZVPPall, plus MP2's change on going to x2c-QZVPPall with added diffuse functions. Hf to Hg instead have cc-pwCVTZ-PP and cc-pwCVQZ-PP, with core potentials. The valence is correlated, with any shells just under it, and the rest is frozen. It isn't extrapolated to a complete basis.", "thermal_terms": "An ideal gas at 1 bar, of rigid rotors with PBE0-D3(BJ)'s unscaled harmonic vibrations. The entropy of modes under about 100 cm⁻¹ is damped by Grimme's formula. Only one conformer counts, so entropies and free energies of floppy molecules are rough. All the methods share these terms, and the spin–orbit shift.", "charges_and_bond_orders": "Intrinsic charges and spin populations come from the DFT code's own form of intrinsic atomic orbitals, and bond orders are Wiberg–Mayer indices in similar orbitals.", "spin_orbit_coupling": "Only degenerate radicals' first-order lowering is counted, from their PBE0 orbitals, or for a free atom from the DFT code's built-in PBE atom."}, "check_against_measurements": "On 36 measured main-group bond enthalpies (nearly all to H, halogens or alkyls, and none of them to Ga or In), ωB97M-V is off by a mean of 10 kJ/mol (3.1%), and passes the marks that were set beforehand. Its changes between like molecules are 18% off, and 40 of the 40 clear ones have the right sign. The other methods' mean errors are PBE0-D3(BJ) 4.7% on 39, r²SCAN-D4 5.4% on 39, ωB97M(2) 3.3%, CCSD(T) 3.3% on 38. Cases that the two ωB97M functionals were probably fitted to don't count for those.", "check_of_the_search": "Of 139 random reactions that were searched again, with 2.5 times the effort and other random starts, 0 of 263 species and 2 of 32 saddles came out over 4 kJ/mol lower. The largest fall in a barrier was 41 kJ/mol (13%). The reaction enthalpies moved by a mean of 0.1 kJ/mol (0.04%). That leaves out 1 whose repeat hadn't ended.", "products_less_reactants": {"enthalpy_at_298_K_kJ_per_mol": {"ωB97M-V": 419.3, "PBE0-D3(BJ)": 395.8, "r²SCAN-D4": 379.7, "ωB97M(2)": 415.5, "CCSD(T)": 412.2}, "agreement": "The 5 values agree on its sign. They span 40 kJ/mol, or 9% of ωB97M-V's.", "its_parts_kJ_per_mol": {"ωB97M-V electronic energy": 434.0, "spin–orbit shift": 0.0, "PBE0-D3(BJ) zero-point energy": -17.7, "heating to 298 K": 3.0}, "PBE0-D3(BJ)_entropy_at_298_K_J_per_mol_K": 187, "ωB97M-V_Gibbs_energy_at_1_bar_kJ_per_mol": {"298 K": 364, "500 K": 324, "700 K": 284}, "D3(BJ)_dispersion's_part_of_PBE0's_value_kJ_per_mol": 11.0}, "the_broken_bond_in_PBE0-D3(BJ)": {"ligand": "iBu", "distances_Å": {"Si–C": 1.836}, "bond_order": 0.86, "relaxed_force_constant_N_per_m": 318, "ligand's_intrinsic_charge_e": -0.27, "ligand's_Bader_charge_e": -0.64, "electronic_energy_to_part_the_unrelaxed_fragments_kJ_per_mol": 446, "their_relaxation_afterwards_kJ_per_mol": {"the rest": -1, "the ligand": -36}}, "ceilings_on_the_rate": {"method": "A rough ceiling, as no path was searched: the equilibrium constant, times the rate at which the two products would rejoin if every collision of hard spheres 5 Å across did so, and at most kT/h. A barrier to rejoining, a change of spin or the need to line up makes the real rate lower, perhaps by powers of ten. It's the forward rate alone, in the high-pressure limit, so a small molecule at a reactor's pressure can be far slower, and a surface far faster. The rates aren't checked against measurements, and an error of 10 kJ/mol changes one 8-fold at 300 °C. The methods share their entropies, whose error can be tenfold too, and isn't in the spread.", "200 °C": {"log10_of_the_rate_per_s": {"ωB97M-V": -26.5, "PBE0-D3(BJ)": -23.9, "r²SCAN-D4": -22.1, "ωB97M(2)": -26.1, "CCSD(T)": -25.7}, "spread_across_methods_in_powers_of_ten": 4.4, "in_ωB97M-V": {"set_by": "the products' parting", "ΔH_kJ_per_mol": 419, "log10_of_the_prefactor_of_exp(−ΔH/RT)_per_s": 19.7}}, "300 °C": {"log10_of_the_rate_per_s": {"ωB97M-V": -18.4, "PBE0-D3(BJ)": -16.3, "r²SCAN-D4": -14.8, "ωB97M(2)": -18.1, "CCSD(T)": -17.8}, "spread_across_methods_in_powers_of_ten": 3.6, "in_ωB97M-V": {"set_by": "the products' parting", "ΔH_kJ_per_mol": 418, "log10_of_the_prefactor_of_exp(−ΔH/RT)_per_s": 19.7}}, "400 °C": {"log10_of_the_rate_per_s": {"ωB97M-V": -12.7, "PBE0-D3(BJ)": -10.9, "r²SCAN-D4": -9.6, "ωB97M(2)": -12.4, "CCSD(T)": -12.2}, "spread_across_methods_in_powers_of_ten": 3.1, "in_ωB97M-V": {"set_by": "the products' parting", "ΔH_kJ_per_mol": 418, "log10_of_the_prefactor_of_exp(−ΔH/RT)_per_s": 19.7}}}, "species": [{"species": "Si(iBu)F3", "name": "trifluoro(isobutyl)silane", "formula": "C4H9F3Si", "spin": "singlet", "starts_relaxed": {"by the learned potential": 24, "by DFT, until clearly higher": 3}, "in_PBE0-D3(BJ)": {"bonds_to_the_centre": [{"ligand": "iBu", "count": 1, "distances_Å": {"Si–C": 1.836}, "bond_order": 0.86, "relaxed_force_constant_N_per_m": 318, "ligand's_intrinsic_charge_e": -0.27}, {"ligand": "F", "count": 3, "distances_Å": {"Si–F": 1.581}, "bond_order": 0.69, "relaxed_force_constant_N_per_m": 563, "ligand's_intrinsic_charge_e": -0.55}], "angles_degrees": {"C–Si–F": [111, 112, 113], "F–Si–F": [106, 107]}, "centre's_charge_e": {"intrinsic": 1.92, "Bader": 3.2}, "dipole_moment_D": 2.7, "highest_filled_level_eV": -9.27, "orbital_gap_eV": 8.94, "zero_point_energy_kJ_per_mol": 346.0, "entropy_at_298_K_J_per_mol_K": 410, "strongest_harmonic_infrared_bands_[cm⁻¹,km/mol]": [[893, 181], [956, 290], [978, 49], [3115, 53], [3124, 53]], "atoms_Å": "Si 0.000 0.000 0.000; C 2.278 1.928 2.960; C 2.017 1.101 1.710; C 2.828 1.628 0.535; C 0.515 1.071 1.400; H 1.724 1.541 3.818; H 3.339 1.928 3.216; H 1.972 2.967 2.805; H 2.339 0.073 1.911; H 2.717 1.008 -0.357; H 2.515 2.643 0.273; H 3.891 1.660 0.782; H 0.155 2.086 1.196; H -0.042 0.728 2.278; F -1.553 -0.289 0.045; F 0.734 -1.400 0.035; F 0.297 0.632 -1.418"}}, {"species": "SiF3", "name": "silicon trifluoride", "formula": "F3Si", "spin": "doublet", "⟨S²⟩_in_ωB97M-V": 0.751, "starts_relaxed": {"by the learned potential": 16, "by DFT, until clearly higher": 3}, "in_PBE0-D3(BJ)": {"bonds_to_the_centre": [{"ligand": "F", "count": 3, "distances_Å": {"Si–F": 1.581}, "bond_order": 0.73, "relaxed_force_constant_N_per_m": 555, "ligand's_intrinsic_charge_e": -0.54}], "angles_degrees": {"F–Si–F": [108]}, "centre's_charge_e": {"intrinsic": 1.63, "Bader": 2.55}, "centre's_intrinsic_spin_population": 0.83, "dipole_moment_D": 1.11, "highest_filled_level_eV": -7.92, "orbital_gap_eV": 4.48, "zero_point_energy_kJ_per_mol": 22.1, "entropy_at_298_K_J_per_mol_K": 283, "strongest_harmonic_infrared_bands_[cm⁻¹,km/mol]": [[282, 20], [399, 58], [826, 75], [954, 371]], "atoms_Å": "Si 0.000 0.000 0.000; F -1.015 0.765 0.940; F -0.079 0.652 -1.438; F 1.459 0.234 0.562"}}, {"species": "iBu", "name": "isobutyl radical", "formula": "C4H9", "smiles": "[CH2]C(C)C", "spin": "doublet", "⟨S²⟩_in_ωB97M-V": 0.753}], "run_times": ["search over shapes, conformers and spins, with the learned potential OrbMol-v2, 3 runs (4 to 17 atoms): 25 to 37 s each on 4 vCPUs (AMD EPYC).", "PBE0-D3(BJ) relaxations and vibrations, in the DFT code (17 atoms): 110 s on 8 vCPUs (AMD EPYC).", "single points in four functionals, with PBE0's charges and bond orders, in the DFT code (17 atoms): 79 s on 8 vCPUs (AMD EPYC).", "PBE0-D3(BJ) relaxations and vibrations, in the DFT code, 2 runs (4 to 13 atoms): 34 to 43 s each on 4 vCPUs (AMD EPYC).", "single points in four functionals, with PBE0's charges and bond orders, in the DFT code, 2 runs (4 to 13 atoms): 13 to 35 s each on 4 vCPUs (AMD EPYC).", "CCSD(T) in a triple-zeta basis, and MP2 in a quadruple-zeta one, in the DFT code (17 atoms): 247 s on 16 vCPUs (AMD EPYC).", "CCSD(T) in a triple-zeta basis, and MP2 in a quadruple-zeta one, in the DFT code (4 atoms): 16 s on 4 vCPUs (AMD EPYC).", "CCSD(T) in a triple-zeta basis, and MP2 in a quadruple-zeta one, in the DFT code (13 atoms): 80 s on 8 vCPUs (AMD EPYC).", "PBE0-D3(BJ) single points of the two unrelaxed fragments, in the DFT code (4 atoms): 7 s on 4 vCPUs (AMD EPYC)."]}